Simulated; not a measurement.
{"formula": "IrAsTe", "space_group": "P2_13", "property": "lattice thermal conductivity", "of": {"temperature_K": 300}, "method": {"name": "the phonons' Boltzmann equation with three-phonon, four-phonon and isotope scattering, and wave-like tunnelling between branches, on forces from r²SCAN", "program": "The DFT code, phono3py 4.13 and FourPhonon 1.3, with our own scripts for the force constants", "known_error": "In our test of r²SCAN near 300 K on 44 crystals that are bonded in three dimensions, it lay typically 13% above single crystals' measured values and 50% above polycrystals', and one in ten was off by a factor of 2."}, "notes": ["The conductivity is a mean over directions, for the perfect lattice as it is at 0 K, whether or not that survives to this temperature.", "The force constants were fitted to the forces in 90 randomly displaced supercells, with Born charges found by perturbation theory with r²SCAN.", "The strongest bonds set the cubic forces' share, which says little of a loosely held atom.", "The carriers' medians are weighted by the heat that each mode carries, and that of the free path needn't be the product of the other two. These medians follow whichever modes still carry the heat, so more scattering can raise them.", "Branches are counted from the lowest at each wavevector.", "The phonons' mesh has 729 wavevectors, and a listed mode's share of the heat is that of all its equivalent wavevectors together. The modes nearest Γ also stand for the longer waves that the mesh misses, so their shares, and those of the lowest frequencies, depend on the mesh.", "The grains' walls are taken to scatter every phonon.", "The crystal is taken as perfectly ordered, and any mixing of its elements on one kind of site, as in a solid solution, would usually lower the conductivity, and greatly if their masses differ widely.", "Wavevectors q are in the reciprocal axes of the conventional cell.", "The values leave out spin–orbit coupling."], "caution": "The crystal's structure or ground state is in some doubt; see the notes after the results.", "structure": {"cell": {"a": 6.204}, "sites": [["Ir", "4a", 0.0111, 0.0111, 0.0111], ["As", "4a", 0.6221, 0.6221, 0.6221], ["Te", "4a", 0.3784, 0.3784, 0.3784]], "relaxed_in": "r²SCAN", "starting_structure": "a calculated one from the Materials Project"}, "values": {"conductivity_W_per_m_K": 20, "isotopically_pure_conductivity_W_per_m_K": 21, "conductivity_in_100_nm_grains_W_per_m_K": 9.4, "frequency_below_which_heat_is_carried_in_100_nm_grains_cm-1": {"50%": 83, "90%": 141}, "percent_of_heat_by_the_lowest_three_branches_in_100_nm_grains": 63, "lattice_thermal_diffusivity_mm2_per_s": 10, "isochoric_heat_capacity_MJ_per_m3_K": 1.95, "heat_carriers": {"median_free_path_nm": 130, "median_speed_km_per_s": 2.7, "median_lifetime_ps": 39, "percent_of_heat_capacity_that_carries_half_the_heat": 1.9}, "frequency_below_which_heat_is_carried_cm-1": {"50%": 67, "90%": 122}, "percent_of_heat_by_frequency_cm-1": {"0 to 20": 4, "20 to 40": 16, "40 to 60": 22, "60 to 80": 23, "80 to 100": 17, "100 to 120": 8, "120 to 140": 5, "140 to 160": 4, "over 160": 1}, "percent_of_heat_by_branch": {"1": 31, "2": 24, "3": 23, "4": 5, "5": 3, "6": 1, "7 to 36": 12}, "modes_that_carry_the_most_heat": [{"branch": 3, "at": "q = (1/9, 1/9, 0)", "equivalent_wavevectors": 12, "frequency_cm-1": 42, "speed_km_per_s": 4.8, "lifetime_ps": 88, "percent_of_heat": 4.6}, {"branch": 3, "at": "q = (1/9, 0, 0)", "equivalent_wavevectors": 6, "frequency_cm-1": 32, "speed_km_per_s": 5.3, "lifetime_ps": 98, "percent_of_heat": 3.6}, {"branch": 1, "at": "q = (1/9, 1/9, 0)", "equivalent_wavevectors": 12, "frequency_cm-1": 23, "speed_km_per_s": 2.8, "lifetime_ps": 160, "percent_of_heat": 3.0}, {"branch": 2, "at": "q = (1/9, 1/9, 0)", "equivalent_wavevectors": 12, "frequency_cm-1": 29, "speed_km_per_s": 3.3, "lifetime_ps": 110, "percent_of_heat": 2.7}, {"branch": 3, "at": "q = (2/9, 1/9, 1/9)", "equivalent_wavevectors": 24, "frequency_cm-1": 71, "speed_km_per_s": 4.4, "lifetime_ps": 37, "percent_of_heat": 2.4}, {"branch": 1, "at": "q = (1/9, 0, 0)", "equivalent_wavevectors": 6, "frequency_cm-1": 16, "speed_km_per_s": 2.8, "lifetime_ps": 220, "percent_of_heat": 2.2}, {"branch": 3, "at": "q = (1/9, 1/9, 1/9)", "equivalent_wavevectors": 8, "frequency_cm-1": 50, "speed_km_per_s": 4.7, "lifetime_ps": 66, "percent_of_heat": 1.9}, {"branch": 2, "at": "q = (1/9, 0, 0)", "equivalent_wavevectors": 6, "frequency_cm-1": 17, "speed_km_per_s": 2.8, "lifetime_ps": 190, "percent_of_heat": 1.9}], "heat_capacity_weighted_anharmonic_linewidth_percent_of_frequency": 0.21, "cubic_forces_at_classical_thermal_displacements_percent_of_harmonic": 11, "four_phonon_percent_of_heat_carrying_phonons_scattering": 2, "tunnelling_percent_of_conductivity": 0}, "ground_state": {"method": "r²SCAN", "program": "dft", "energy_above_hull_meV_per_atom": 0, "magnetic_order": "none"}, "notes_on_the_results": {"notes": ["The conductivity would be 2% higher without four-phonon scattering, and unchanged in the relaxation-time approximation.", "Our own correction for the longest sound waves, which phono3py's mesh samples poorly, gives 9% of the conductivity.", "By the fitted force constants, the lowest optical mode at Γ is 105 cm⁻¹, with 46% of its kinetic energy on Ir, 40% on Te and 13% on As; and the lowest mode of the waves that double the cell, at X, is 71 cm⁻¹, moving the atoms mostly across the wavevector, with 49% of its kinetic energy on Ir, 34% on Te and 18% on As. A mode can be low because its atoms are heavy, so these shares needn't show which atom is held most loosely.", "A separate calculation of its harmonic spectrum, by frozen waves, found no imaginary mode at its own wavevectors.", "The remaining notes are on the crystal's structure and ground state.", "Without spin–orbit coupling, a narrow gap in r²SCAN of a compound of Sb, Te, Hg or Tl can be too wide as well as too narrow."]}, "run_times": {"this_property": ["Drawing of randomly displaced supercells: 2 s on 4 vCPUs (AMD EPYC).", "r²SCAN single point, 82 runs: from 8 s (48 atoms, 6 k-points) to 52 s (60 atoms, 18 k-points) on 16 vCPUs, summing to 27 min.", "r²SCAN single point, 12 runs (36 atoms): from 27 s (2×2×2 k-mesh) to 39 s (9 k-points) on 4 vCPUs (AMD EPYC), summing to 6.5 min.", "r²SCAN DFPT permittivity and Born charges with their ground state (12 atoms, 54 k-points, further k-points of its own for the field's response): 15 s on 16 vCPUs (AMD EPYC).", "phono3py and FourPhonon, phonon Boltzmann transport with three-phonon scattering and randomly sampled four-phonon processes, after a fit of force constants to given forces (12 atoms, 729 three-phonon q-points): 85 s on 16 vCPUs (AMD EPYC).", "Together these used 8.0 vCPU-hours."]}}